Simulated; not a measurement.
{"formula": "Ac2NI2Cl", "space_group": "Ibam", "property": "spin–orbit splittings at the band edges", "method": {"name": "r²SCAN with spin–orbit coupling", "program": "dft", "known_error": "In our tests on 11 semiconductors with no atom heavier than tellurium, r²SCAN's split-off energies were typically 5% under the measured ones (in Carrier and Wei, arXiv:cond-mat/0403409), while its gaps are usually too narrow, and its spin splittings have had only one test against measurement (Sakano et al., arXiv:1205.3005)."}, "notes": ["The bands, and so the gap, were made self-consistent with spin–orbit coupling, with no atom moved.", "The crystal has an inversion, which with time reversal keeps every level twofold, so no band's spins are split.", "The remaining notes are on the crystal's structure and ground state.", "The gap of a halide in r²SCAN+rVV10 is typically 25 to 35% too narrow, by our tests.", "With spin–orbit coupling a gap in r²SCAN+rVV10 is usually too narrow, so it needn't be nearer the real one than the gap without."], "values": {"r²SCAN_gap_without_the_coupling_eV": 3.09, "r²SCAN_gap_with_the_coupling_eV": 2.95, "valence_top_at": "Γ", "conduction_bottom_at": "Γ", "valence_spin_splitting_meV": 0, "valence_spin_splitting_coefficient_α_eV_Å": 0, "conduction_spin_splitting_meV": 0, "conduction_spin_splitting_coefficient_α_eV_Å": 0}, "structure": {"cell": {"a": 6.93, "b": 16.162, "c": 6.505}, "sites": [["Ac", "8j", 0.183, 0.0842, 0], ["N", "4a", 0, 0, 0.25], ["I", "8j", 0.2549, 0.8163, 0], ["Cl", "4b", 0.5, 0, 0.25]], "relaxed_in": "r²SCAN+rVV10", "starting_structure": "a calculated one from the Alexandria database"}, "ground_state": {"method": "r²SCAN+rVV10", "program": "dft", "energy_above_hull_meV_per_atom": 0, "magnetic_order": "none"}, "notes_on_the_results": {"notes": ["Without the coupling, neither edge is a threefold level that lies clear of the other bands, so no split-off energy is given."]}, "run_times": {"this_property": ["r²SCAN single point, 2 runs (12 atoms): 27 s (32 k-points) and 50 s (120 k-points) on 4 vCPUs (Intel Xeon).", "r²SCAN single point with band energies (12 atoms, 32 k-points, bands at 65 k-points): 17 s on 16 vCPUs (Intel Xeon).", "r²SCAN single point with band energies (12 atoms, 32 k-points, bands at 5 k-points): 33 s on 4 vCPUs (Intel Xeon).", "r²SCAN+SOC single point with band energies (12 atoms, 32 k-points, with a search for the band edges over many further k-points): 4.5 min on 16 vCPUs (Intel Xeon).", "Together these used 83 vCPU-minutes."]}}